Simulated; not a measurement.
{"formula": "ZnGa2Se4", "space_group": "I-4", "property": "point defect", "of": {"defect": "Se vacancy"}, "method": {"name": "HSE06 supercell at one k-point, with the atoms held where r²SCAN left them after a search in PBEsol, and corrected for its size", "program": "VASP 6.6.1, with our DFT code for the band gap and the permittivities, and pydefect 0.10.1 for the correction", "known_error": "Seven anion vacancies' levels were 0.5 eV from measured ones on average."}, "notes": ["Charges from +2 to −2 were calculated, in a supercell of 56 atoms whose images lie 11.1 Å apart. There, at one mean-value k-point, away from Γ, VASP relaxed 14 defect structures with PBEsol, and then, with r²SCAN, the best at each charge that the defect held. A relaxation stops, often at its first step in the second functional, once it is predicted to gain under 4 meV more in the first or 8 meV in the second, and that gain is counted. One that runs out of steps may have up to 50 meV left. The size correction (after Kumagai and Oba) uses a static permittivity of 9.6 to 10.1 by axis.", "Only the nearest neighbours are listed, so longer bonds may be left out.", "The remaining notes are on the crystal's structure and ground state.", "The gap in r²SCAN is typically 20 to 30% too narrow, by our tests."], "caution": "Some of these results are doubtful; see the notes after them.", "structure": {"cell": {"a": 5.569, "c": 10.929}, "sites": [["Zn", "2a", 0, 0, 0], ["Ga", "2b", 0, 0, 0.5], ["Ga", "2c", 0, 0.5, 0.25], ["Se", "8g", 0.2362, 0.257, 0.6322]], "relaxed_in": "r²SCAN", "starting_structure": "a calculated one from the Materials Project"}, "values": {"host_band_gap_eV": 2.52, "stable_charges": [2, 0, -2], "transition_levels": [{"charges": "+2/0", "above_valence_band_eV": 0.97, "below_conduction_band_eV": 1.55}, {"charges": "0/-2", "above_valence_band_eV": 2.18, "below_conduction_band_eV": 0.33}]}, "ground_state": {"method": "r²SCAN", "program": "our DFT code", "energy_above_hull_meV_per_atom": 0, "magnetic_order": "none"}, "notes_on_the_results": {"notes": ["VASP then ran HSE06 on five of the defect's structures and on the perfect cell, with the atoms held. Those are the states that were stable in r²SCAN or might become so, and the hybrid hasn't tested any other charge. The valence-band top is the perfect cell's highest level, moved by r²SCAN's step from its k-point to the true top, and the gap of 2.5 eV is HSE06's by our DFT code.", "As the Fermi level rises through the gap, the defect's charge goes from +2 to 0, then −2. (+2/0) lies 0.97 eV above the valence-band top and 1.55 eV below the conduction-band bottom. It takes more than one electron at once (negative U), and there the charge +1 lies 0.42 eV higher. (0/−2) lies 2.18 eV above the valence-band top and 0.33 eV below the conduction-band bottom. It takes more than one electron at once (negative U), and there the charge −1 lies 0.25 eV higher.", "Counting from the valence-band top, the study from r²SCAN's energies, in the same gap, has (+2/0) at 0.85 eV; (0/−2) at 2.06 eV.", "At a charge of +2, its 2 nearest Ga (at first 2.42 Å away) move about 0.65 Å outwards, and its nearest Zn (at first 2.47 Å away) moves about 0.65 Å outwards. At a charge of 0, its 2 nearest Ga (at first 2.42 Å away) move about 0.45 Å inwards, and its nearest Zn (at first 2.47 Å away) moves about 0.6 Å outwards. At a charge of −2, one Zn atom nearby moves 1.3 Å towards the site, and then has 2 Ga at 2.46 to 2.53 Å and 2 Se at 2.70 to 2.75 Å.", "HSE06 often makes so wide a gap too narrow, by a few tenths of an eV or, in the widest, by over 2 eV, so levels may lie further from one edge or both than is given, and one just inside the true gap may be missed."]}, "run_times": {"this_property": ["Our DFT code, r²SCAN single point (7 atoms, 4×4×4 k-mesh): 7 s on 4 vCPUs (AMD EPYC).", "Our DFT code, HSE06 single point with band energies (7 atoms, 4×4×4 k-mesh, bands at 2 k-points): 37 s on 16 vCPUs (AMD EPYC).", "Our DFT code, r²SCAN single point with band energies (7 atoms, 128 k-points, bands at 4 k-points): 13 s on 4 vCPUs (AMD EPYC).", "Our DFT code, r²SCAN DFPT Γ-point phonons, permittivity and Born charges with their ground state (7 atoms, 5×5×5 k-mesh, further k-points of its own for the field's response): 41 s on 16 vCPUs (AMD EPYC).", "pydefect, finite-size charge corrections, 18 runs: 2 to 3 s each on 4 vCPUs, summing to 38 s.", "Its runs, timed or not, include those on the perfect crystal, and the semilocal search for the defect's structures."]}}